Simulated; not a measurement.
{"formula": "BaPt2P3", "space_group": "P2_1/c", "property": "point defect", "of": {"defect": "Ba vacancy"}, "method": {"name": "HSE06 supercell at one k-point, with the atoms held where r²SCAN left them after a search in PBEsol, and corrected for its size", "program": "VASP 6.6.1, with our DFT code for the band gap and the permittivities, and pydefect 0.10.1 for the correction", "known_error": "This sort of defect wasn't checked systematically, but donors' levels deeper than 0.1 eV were 0.3 eV from measured ones on average, and anion vacancies' 0.5 eV."}, "notes": ["Charges from +2 to −2 were calculated, in a supercell of 48 atoms whose images lie 10.2 Å apart. There, at one mean-value k-point, away from Γ, VASP relaxed twelve defect structures with PBEsol, and then, with r²SCAN, the best at each charge that the defect held. A relaxation stops, often at its first step in the second functional, once it is predicted to gain under 4 meV more in the first or 8 meV in the second, and that gain is counted. One that runs out of steps may have up to 50 meV left. The size correction (after Kumagai and Oba) uses a static permittivity of 20 to 36 by axis.", "VASP then ran HSE06 on three of the defect's structures and on the perfect cell, with the atoms held. Those are the states that were stable in r²SCAN or might become so, and the hybrid hasn't tested any other charge. The valence-band top is the perfect cell's highest level, moved by r²SCAN's step from its k-point to the true top, and the gap of 0.5 eV is HSE06's by our DFT code. These values leave out spin–orbit coupling, which hardly changes the ground state's gap."], "caution": "Some of these results are doubtful; see the notes after them.", "structure": {"cell": {"a": 8.365, "b": 5.802, "c": 11.7, "beta": 106.78}, "sites": [["Ba", "4e", 0.2403, 0.0861, 0.3521], ["Pt", "2a", 0, 0, 0], ["Pt", "2b", 0.5, 0, 0], ["Pt", "4e", 0.3384, 0.5161, 0.1613], ["P", "4e", 0.0693, 0.1207, 0.5699], ["P", "4e", 0.2757, 0.6158, 0.5829], ["P", "4e", 0.4551, 0.1522, 0.1746]], "relaxed_in": "r²SCAN", "starting_structure": "a calculated one from the Materials Project"}, "values": {"host_band_gap_eV": 0.47}, "ground_state": {"method": "r²SCAN", "program": "our DFT code", "energy_above_hull_meV_per_atom": 0, "magnetic_order": "none"}, "notes_on_the_results": {"notes": ["As the Fermi level rises through the gap, the defect's charge seems to go from +2 to 0. (+2/0) isn't settled: at a charge of +1, its electron might trap itself in so polar a crystal, and no distortion that would trap it was calculated. Whatever that state's energy, the charges +2 and 0 cross 0.30 eV above the valence-band top and 0.17 eV below the conduction-band bottom. The charge of 0 may not be stable at all, since the state at a charge of +1 may lie lower. No negative state was found to be stable in the gap (though the crossing (0/−2) lies only 0.05 eV inside the conduction band).", "Counting from the valence-band top, the study from r²SCAN's energies, in the same gap, has (+2/0) unsettled at 0.33 eV.", "At a charge of 0, its 7 nearest P (at first 3.14 to 3.79 Å away) move by up to 0.1 Å outwards and 0.6 Å inwards, and its 4 nearest Pt (at first 3.36 to 3.60 Å away) move by under 0.05 Å on average. At a charge of +2, its 7 nearest P (at first 3.14 to 3.79 Å away) move by up to 0.1 Å outwards and 0.7 Å inwards, and its 4 nearest Pt (at first 3.36 to 3.60 Å away) move about 0.05 Å inwards.", "The study in r²SCAN has these doubts, which the hybrid hasn't tested. Two or more of the vacancy's holes can bond the anions around it in many ways, and the search began from few of those. In our tests on cations' vacancies a wider one lowered some states by over 1 eV, and changed the stable charges of 25 of 38, mostly by adding a positive one low in the gap. So at the charges that hold that many holes the energy may be too high, and a stable charge or a level may be missing or wrong.", "The remaining notes are on the crystal's structure and ground state.", "In r²SCAN, a gap as narrow as this crystal's is often half the real one, or less."]}, "run_times": {"this_property": ["Our DFT code, r²SCAN single point (24 atoms, 18 k-points): 16 s on 4 vCPUs (AMD EPYC).", "Our DFT code, HSE06 single point with band energies, 3 runs (24 atoms, 36 k-points): from 7.2 min (bands at 6 k-points) to 9.8 min (bands at 14 k-points) on 32 vCPUs (AMD EPYC), summing to 27 min.", "Our DFT code, r²SCAN single point with band energies (24 atoms, 36 k-points, bands at 4 k-points): 9 s on 16 vCPUs (AMD EPYC).", "Our DFT code, r²SCAN DFPT Γ-point phonons, permittivity and Born charges with their ground state (24 atoms, 80 k-points, further k-points of its own for the field's response): 12 min on 16 vCPUs (AMD EPYC).", "pydefect, finite-size charge corrections, 16 runs: 2 to 3 s each on 4 vCPUs, summing to 42 s.", "Its runs, timed or not, include those on the perfect crystal, and the semilocal search for the defect's structures."]}}